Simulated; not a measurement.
{"material": "amorphous Si₃N₄ on Si", "family": "amorphous insulators on silicon, germanium and other cubic channels", "design": {"channel": "Si", "host": "Si", "guest": null, "share": 0.2, "nitrogen": 1}, "what": "one periodic stack of amorphous Si₃N₄ and Si(001), with two interfaces", "formula": "N100Si155", "method": "A stack is periodic, with two abrupt interfaces on Si(001), and has no native oxide, interlayer, hydrogen or fixed charge. The insulator has just enough extra anions to take the electrons of the faces' cut bonds. The insulator was melted and quenched between the faces by the learned potential PET-MAD, with every mass set to 25 u, under restraints that keep the channel whole, its back bonds free of anions, the anions apart and the film unpolarised. Then r²SCAN relaxed it for up to about eight steps at one k-point, with the channel's inner planes held, and lined up the two sides by the potentials at their atoms. The insulator's edges are medians over 4 cells of the glass alone, which PET-MAD quenched and r²SCAN relaxed. They are from PBE0 with 1/ε∞ of exact exchange, in one snapshot of PET-MAD's zero-point and 300 K vibrations. The channel's edges are HSE06's at r²SCAN's lattice, with the valence edge raised as spin–orbit coupling raises r²SCAN's. The code is our DFT code, but for the channel's lattice and spin–orbit shift and the glass's ε∞, which are VASP's.", "check_against_measurements": {"summary": "This method failed its check, against internal photoemission from one group on 12 channels and photoemission from seven groups on silicon. Between channels, a change in the insulator's conduction edge over the channel's valence edge was 0.68 eV off (root mean square), where 0.5 was allowed and predicting no change gives 0.70. A change of insulator was 0.69 eV off for electrons, against 0.64, and 0.87 for holes, against 0.92. Without silica, both were about twice as far off as predicting no change. Against internal photoemission, the conduction edges of insulators other than silica lay 0.5 eV too low on silicon, on average, and 0.5 eV too high on germanium. Barriers for holes were 0.7 eV too high on average, and Al₂O₃'s and HfO₂'s on silicon 0.9 to 2.3 eV too high. Nine of the alloy channels weren't compared, SiGe among them. The channel's gap, which the barrier for electrons subtracts, is unchecked, as are the density, the permittivity and the bonds.", "properties": {}}, "caveats": ["The potential feels no long-range field, and it sets where the ions near the interface end up, and so the interface's dipole. Melting eight pairs again in r²SCAN moved their mean barriers by up to 0.7 eV, and the standard errors leave that out.", "A stack has a gap if r²SCAN gives it over 0.3 eV at its one k-point. The others are averaged in, and the mean is unsound if they are the majority.", "By our own rule, a cell is partly crystallised if its cations' strongest Bragg peak is over half a perfect crystal's. Glassy ones have 0.15 to 0.4 of it, and some lie between.", "The hybrid's gaps of these glasses can miss those of real films by about 2 eV either way. Silica's is 9.9 eV against a measured 8.9 (Afanas'ev and Stesmans, 2000)."], "this_stack": {"electron_barrier_ev": null, "hole_barrier_ev": null, "r2scan_gap_at_one_k_point_ev": 0.117}, "mean_of_all_stacks": {"electron_barrier_ev": null, "hole_barrier_ev": null, "percent_with_a_gap": 20.0}, "partly_crystallised": false, "strongest_bragg_peak_of_the_cations": 0.184, "mean_atom_of_the_channel_faces": {"bonds_to_insulator_anions": 2.062, "bonds_to_insulator_cations": 0.312, "bonds_along_the_face": 0.0, "share_with_under_four_bonds": 0.062}, "largest_force_left_ev_angstrom": 0.096, "quench_ps": 13.8, "structure_from_learned_potential": {"lattice_angstrom": [[10.88, 0.0, 0.0], [0.0, 10.88, 0.0], [0.0, 0.0, 31.821]], "sites_fractional": [["Si", 0.0434, 0.0399, 0.4271], ["Si", 0.2475, 0.2452, 0.4171], ["Si", 0.9468, 0.5099, 0.4215], ["Si", 0.2761, 0.6777, 0.4304], ["Si", 0.5295, 0.0481, 0.427], ["Si", 0.7739, 0.2454, 0.4467], ["Si", 0.4729, 0.4318, 0.4255], ["Si", 0.7235, 0.754, 0.423], ["Si", 0.1079, 0.3857, 0.3853], ["Si", 0.38, 0.1248, 0.3787], ["Si", 0.1365, 0.8548, 0.3934], ["Si", 0.3897, 0.5912, 0.3782], ["Si", 0.6416, 0.3504, 0.3895], ["Si", 0.8795, 0.1336, 0.3897], ["Si", 0.6127, 0.8895, 0.383], ["Si", 0.8502, 0.6387, 0.3759], ["Si", 0.9962, 0.2522, 0.3423], ["Si", 0.2484, 0.9874, 0.3439], ["Si", 0.0038, 0.7536, 0.3431], ["Si", 0.2414, 0.4925, 0.3399], ["Si", 0.5074, 0.253, 0.3408], ["Si", 0.7552, 0.004, 0.3438], ["Si", 0.4975, 0.7487, 0.3419], ["Si", 0.7377, 0.4912, 0.3413], ["Si", 0.125, 0.125, 0.2992], ["Si", 0.375, 0.375, 0.2992], ["Si", 0.125, 0.625, 0.2992], ["Si", 0.375, 0.875, 0.2992], ["Si", 0.625, 0.125, 0.2992], ["Si", 0.875, 0.375, 0.2992], ["Si", 0.625, 0.625, 0.2992], ["Si", 0.875, 0.875, 0.2992], ["Si", 0.0, 0.0, 0.2564], ["Si", 0.25, 0.25, 0.2564], ["Si", 0.0, 0.5, 0.2564], ["Si", 0.25, 0.75, 0.2564], ["Si", 0.5, 0.0, 0.2564], ["Si", 0.75, 0.25, 0.2564], ["Si", 0.5, 0.5, 0.2564], ["Si", 0.75, 0.75, 0.2564], ["Si", 0.125, 0.375, 0.2137], ["Si", 0.375, 0.125, 0.2137], ["Si", 0.125, 0.875, 0.2137], ["Si", 0.375, 0.625, 0.2137], ["Si", 0.625, 0.375, 0.2137], ["Si", 0.875, 0.125, 0.2137], ["Si", 0.625, 0.875, 0.2137], ["Si", 0.875, 0.625, 0.2137], ["Si", 0.0, 0.25, 0.171], ["Si", 0.25, 0.0, 0.171], ["Si", 0.0, 0.75, 0.171], ["Si", 0.25, 0.5, 0.171], ["Si", 0.5, 0.25, 0.171], ["Si", 0.75, 0.0, 0.171], ["Si", 0.5, 0.75, 0.171], ["Si", 0.75, 0.5, 0.171], ["Si", 0.125, 0.125, 0.1282], ["Si", 0.375, 0.375, 0.1282], ["Si", 0.125, 0.625, 0.1282], ["Si", 0.375, 0.875, 0.1282], ["Si", 0.625, 0.125, 0.1282], ["Si", 0.875, 0.375, 0.1282], ["Si", 0.625, 0.625, 0.1282], ["Si", 0.875, 0.875, 0.1282], ["Si", 0.0067, 0.9933, 0.081], ["Si", 0.2423, 0.259, 0.087], ["Si", 0.0025, 0.5029, 0.0818], ["Si", 0.2568, 0.7436, 0.081], ["Si", 0.4989, 0.996, 0.0877], ["Si", 0.7516, 0.2553, 0.0848], ["Si", 0.5076, 0.4989, 0.0865], ["Si", 0.7465, 0.7566, 0.0858], ["Si", 0.1359, 0.3809, 0.0368], ["Si", 0.3757, 0.1321, 0.0516], ["Si", 0.1417, 0.8683, 0.0328], ["Si", 0.3956, 0.6143, 0.0392], ["Si", 0.6334, 0.3873, 0.0405], ["Si", 0.8803, 0.1346, 0.0425], ["Si", 0.6196, 0.8773, 0.0425], ["Si", 0.8746, 0.6418, 0.0423], ["Si", 0.0179, 0.2421, 0.9956], ["Si", 0.2549, 0.0455, 0.999], ["Si", 0.0007, 0.7364, 0.9909], ["Si", 0.3164, 0.4479, 0.9955], ["Si", 0.5004, 0.2468, 0.0073], ["Si", 0.7129, 0.0433, 0.0075], ["Si", 0.5241, 0.7395, 0.9932], ["Si", 0.7405, 0.5406, 0.9969], ["Si", 0.5941, 0.1172, 0.5947], ["Si", 0.1202, 0.6179, 0.6404], ["Si", 0.5425, 0.9153, 0.7334], ["N", 0.1801, 0.9075, 0.7112], ["N", 0.3845, 0.3116, 0.9748], ["Si", 0.6867, 0.5745, 0.9225], ["Si", 0.5144, 0.6476, 0.4769], ["Si", 0.5401, 0.3436, 0.6436], ["N", 0.8168, 0.8395, 0.4561], ["N", 0.0497, 0.3402, 0.6487], ["N", 0.4401, 0.831, 0.9584], ["N", 0.6363, 0.9745, 0.6162], ["N", 0.2116, 0.5264, 0.6706], ["Si", 0.3503, 0.1377, 0.6376], ["Si", 0.0956, 0.7841, 0.7329], ["N", 0.1068, 0.0112, 0.6391], ["Si", 0.7152, 0.08, 0.7746], ["Si", 0.2701, 0.6354, 0.7858], ["Si", 0.6631, 0.1167, 0.9346], ["Si", 0.7707, 0.9509, 0.6435], ["Si", 0.0356, 0.3171, 0.7051], ["N", 0.8048, 0.7605, 0.804], ["N", 0.4838, 0.9768, 0.4738], ["Si", 0.0955, 0.7357, 0.8223], ["N", 0.2642, 0.1111, 0.532], ["N", 0.7513, 0.4697, 0.5303], ["Si", 0.7353, 0.3668, 0.7248], ["N", 0.5841, 0.6909, 0.5243], ["N", 0.6703, 0.0757, 0.8226], ["N", 0.7191, 0.6644, 0.8806], ["Si", 0.8852, 0.8385, 0.7646], ["N", 0.8431, 0.246, 0.5019], ["N", 0.9191, 0.1196, 0.5861], ["Si", 0.646, 0.7561, 0.7934], ["Si", 0.1717, 0.5846, 0.9351], ["N", 0.1677, 0.5133, 0.5948], ["Si", 0.6018, 0.0547, 0.5026], ["N", 0.2134, 0.9058, 0.489], ["N", 0.5708, 0.4645, 0.9081], ["Si", 0.0692, 0.8117, 0.9077], ["N", 0.7975, 0.9074, 0.8798], ["N", 0.0129, 0.4766, 0.5167], ["N", 0.9427, 0.7854, 0.7127], ["N", 0.4714, 0.8893, 0.6833], ["Si", 0.4519, 0.9685, 0.93], ["Si", 0.6548, 0.9678, 0.8586], ["Si", 0.2028, 0.9102, 0.6121], ["N", 0.1251, 0.1254, 0.9801], ["N", 0.2555, 0.3782, 0.5281], ["Si", 0.6741, 0.1564, 0.6996], ["N", 0.9581, 0.8286, 0.9467], ["Si", 0.8614, 0.948, 0.9271], ["N", 0.6019, 0.0618, 0.7335], ["N", 0.2726, 0.259, 0.6126], ["N", 0.725, 0.8075, 0.6641], ["Si", 0.7246, 0.3876, 0.5782], ["N", 0.3294, 0.4835, 0.8682], ["Si", 0.5699, 0.6962, 0.8592], ["Si", 0.8871, 0.2351, 0.9062], ["Si", 0.4215, 0.5281, 0.9079], ["N", 0.8641, 0.3846, 0.6055], ["Si", 0.3799, 0.0132, 0.5565], ["N", 0.3967, 0.8576, 0.5427], ["N", 0.0014, 0.0323, 0.4804], ["N", 0.3948, 0.7415, 0.4611], ["Si", 0.1167, 0.2416, 0.8589], ["N", 0.313, 0.5303, 0.9491], ["Si", 0.8334, 0.7665, 0.8578], ["N", 0.7956, 0.0771, 0.6747], ["N", 0.9601, 0.3178, 0.9505], ["Si", 0.8734, 0.4014, 0.5018], ["N", 0.0872, 0.4919, 0.9007], ["Si", 0.7172, 0.6134, 0.5084], ["N", 0.9705, 0.2669, 0.8625], ["Si", 0.3533, 0.779, 0.9145], ["N", 0.7775, 0.2093, 0.7417], ["Si", 0.3716, 0.3439, 0.8478], ["Si", 0.9761, 0.2665, 0.6051], ["N", 0.5171, 0.3651, 0.8267], ["N", 0.1578, 0.6849, 0.5305], ["N", 0.0512, 0.5904, 0.9701], ["N", 0.6366, 0.1418, 0.4564], ["N", 0.9898, 0.636, 0.4559], ["N", 0.6062, 0.1512, 0.9837], ["Si", 0.4858, 0.5555, 0.6111], ["N", 0.6388, 0.8084, 0.746], ["N", 0.9958, 0.7509, 0.8648], ["N", 0.214, 0.3293, 0.8323], ["N", 0.1899, 0.659, 0.7382], ["Si", 0.139, 0.0514, 0.6896], ["Si", 0.1757, 0.4783, 0.8547], ["N", 0.39, 0.6059, 0.5682], ["N", 0.1709, 0.1318, 0.4444], ["N", 0.1997, 0.7449, 0.6171], ["Si", 0.3364, 0.9469, 0.7068], ["N", 0.2206, 0.5503, 0.4617], ["N", 0.4992, 0.1918, 0.6296], ["Si", 0.3075, 0.9206, 0.7987], ["N", 0.435, 0.2544, 0.8894], ["Si", 0.5775, 0.838, 0.6462], ["Si", 0.4837, 0.7358, 0.5627], ["Si", 0.0884, 0.0838, 0.9298], ["Si", 0.2535, 0.4121, 0.6351], ["N", 0.078, 0.2813, 0.5646], ["N", 0.7494, 0.9989, 0.9582], ["N", 0.757, 0.0186, 0.5198], ["N", 0.9351, 0.0915, 0.9227], ["N", 0.0363, 0.818, 0.7818], ["N", 0.96, 0.6149, 0.6468], ["N", 0.6443, 0.4521, 0.7524], ["Si", 0.9683, 0.4757, 0.9408], ["N", 0.6982, 0.2252, 0.5734], ["Si", 0.371, 0.8713, 0.489], ["N", 0.6415, 0.3024, 0.6824], ["Si", 0.2458, 0.0099, 0.8739], ["Si", 0.2318, 0.243, 0.5599], ["N", 0.6537, 0.6372, 0.452], ["N", 0.2025, 0.168, 0.8998], ["Si", 0.8124, 0.1511, 0.545], ["N", 0.8483, 0.9927, 0.7582], ["Si", 0.5327, 0.4859, 0.7863], ["N", 0.4127, 0.4432, 0.6416], ["Si", 0.3197, 0.438, 0.4834], ["N", 0.5734, 0.0268, 0.9034], ["N", 0.3965, 0.9313, 0.7563], ["N", 0.3612, 0.9159, 0.8893], ["Si", 0.8794, 0.7603, 0.6635], ["Si", 0.1642, 0.0575, 0.4924], ["N", 0.8818, 0.396, 0.7009], ["N", 0.5183, 0.0836, 0.5481], ["N", 0.5656, 0.625, 0.811], ["Si", 0.0969, 0.5884, 0.4913], ["N", 0.9554, 0.8222, 0.5175], ["N", 0.3659, 0.5228, 0.7652], ["N", 0.6321, 0.6372, 0.9709], ["N", 0.7189, 0.2397, 0.9033], ["Si", 0.1088, 0.835, 0.5263], ["N", 0.3521, 0.3342, 0.4434], ["N", 0.4657, 0.4988, 0.4759], ["Si", 0.9226, 0.4521, 0.6521], ["Si", 0.116, 0.4247, 0.5515], ["N", 0.1229, 0.9558, 0.9015], ["N", 0.2455, 0.0387, 0.823], ["N", 0.2955, 0.0936, 0.6861], ["N", 0.584, 0.8391, 0.8379], ["N", 0.2597, 0.7779, 0.8126], ["N", 0.1459, 0.3788, 0.7326], ["N", 0.4542, 0.6757, 0.8945], ["N", 0.1088, 0.9274, 0.5686], ["N", 0.144, 0.5846, 0.8179], ["Si", 0.9952, 0.9868, 0.6022], ["Si", 0.2268, 0.506, 0.7254], ["Si", 0.875, 0.9422, 0.4935], ["N", 0.3379, 0.0007, 0.6078], ["Si", 0.5827, 0.3253, 0.8797], ["Si", 0.8853, 0.7203, 0.4852], ["N", 0.2024, 0.7293, 0.9176], ["N", 0.8542, 0.4074, 0.4482], ["N", 0.8134, 0.513, 0.9467], ["N", 0.0293, 0.151, 0.7099], ["Si", 0.8847, 0.0991, 0.7209], ["N", 0.9003, 0.8807, 0.6239], ["Si", 0.346, 0.2153, 0.9318], ["N", 0.6076, 0.449, 0.6065], ["N", 0.5311, 0.7178, 0.614], ["N", 0.3584, 0.0721, 0.9553], ["Si", 0.2415, 0.6469, 0.5747]]}, "structure_after_r2scan": {"lattice_angstrom": [[10.88, 0.0, 0.0], [0.0, 10.88, 0.0], [0.0, 0.0, 31.821]], "sites_fractional": [["Si", 0.038, 0.0433, 0.4297], ["Si", 0.2444, 0.247, 0.4195], ["Si", 0.9418, 0.5078, 0.424], ["Si", 0.2757, 0.6756, 0.4337], ["Si", 0.528, 0.0507, 0.4295], ["Si", 0.7778, 0.2415, 0.4525], ["Si", 0.4698, 0.4307, 0.4296], ["Si", 0.7205, 0.7543, 0.4249], ["Si", 0.1052, 0.387, 0.3876], ["Si", 0.3773, 0.1261, 0.3811], ["Si", 0.1324, 0.8585, 0.3934], ["Si", 0.3875, 0.5926, 0.3797], ["Si", 0.6317, 0.3581, 0.3876], ["Si", 0.8729, 0.1367, 0.3904], ["Si", 0.61, 0.8911, 0.3849], ["Si", 0.8479, 0.6392, 0.378], ["Si", 0.9962, 0.2532, 0.3434], ["Si", 0.249, 0.9877, 0.3446], ["Si", 0.0022, 0.752, 0.3437], ["Si", 0.2405, 0.4911, 0.3411], ["Si", 0.5033, 0.2506, 0.341], ["Si", 0.7527, 0.0028, 0.3444], ["Si", 0.4975, 0.7486, 0.3427], ["Si", 0.7395, 0.493, 0.3414], ["Si", 0.125, 0.125, 0.2992], ["Si", 0.375, 0.375, 0.2992], ["Si", 0.125, 0.625, 0.2992], ["Si", 0.375, 0.875, 0.2992], ["Si", 0.625, 0.125, 0.2992], ["Si", 0.875, 0.375, 0.2992], ["Si", 0.625, 0.625, 0.2992], ["Si", 0.875, 0.875, 0.2992], ["Si", 0.0, 0.0, 0.2564], ["Si", 0.25, 0.25, 0.2564], ["Si", 0.0, 0.5, 0.2564], ["Si", 0.25, 0.75, 0.2564], ["Si", 0.5, 0.0, 0.2564], ["Si", 0.75, 0.25, 0.2564], ["Si", 0.5, 0.5, 0.2564], ["Si", 0.75, 0.75, 0.2564], ["Si", 0.125, 0.375, 0.2137], ["Si", 0.375, 0.125, 0.2137], ["Si", 0.125, 0.875, 0.2137], ["Si", 0.375, 0.625, 0.2137], ["Si", 0.625, 0.375, 0.2137], ["Si", 0.875, 0.125, 0.2137], ["Si", 0.625, 0.875, 0.2137], ["Si", 0.875, 0.625, 0.2137], ["Si", 0.0, 0.25, 0.171], ["Si", 0.25, 0.0, 0.171], ["Si", 0.0, 0.75, 0.171], ["Si", 0.25, 0.5, 0.171], ["Si", 0.5, 0.25, 0.171], ["Si", 0.75, 0.0, 0.171], ["Si", 0.5, 0.75, 0.171], ["Si", 0.75, 0.5, 0.171], ["Si", 0.125, 0.125, 0.1282], ["Si", 0.375, 0.375, 0.1282], ["Si", 0.125, 0.625, 0.1282], ["Si", 0.375, 0.875, 0.1282], ["Si", 0.625, 0.125, 0.1282], ["Si", 0.875, 0.375, 0.1282], ["Si", 0.625, 0.625, 0.1282], ["Si", 0.875, 0.875, 0.1282], ["Si", 0.0064, 0.9936, 0.0815], ["Si", 0.2416, 0.2591, 0.0873], ["Si", 0.0024, 0.5022, 0.0827], ["Si", 0.256, 0.7429, 0.0817], ["Si", 0.4988, 0.9952, 0.0884], ["Si", 0.7513, 0.2549, 0.0852], ["Si", 0.5073, 0.4992, 0.0869], ["Si", 0.7458, 0.7565, 0.0865], ["Si", 0.1325, 0.3807, 0.0369], ["Si", 0.3746, 0.1305, 0.0528], ["Si", 0.1399, 0.8666, 0.0334], ["Si", 0.3926, 0.6134, 0.0401], ["Si", 0.632, 0.3866, 0.0413], ["Si", 0.879, 0.1336, 0.043], ["Si", 0.6171, 0.8754, 0.0431], ["Si", 0.8731, 0.6386, 0.0439], ["Si", 0.0145, 0.2405, 0.9961], ["Si", 0.2536, 0.044, 0.0007], ["Si", 0.9975, 0.7315, 0.9927], ["Si", 0.3126, 0.4457, 0.9968], ["Si", 0.4983, 0.2459, 0.009], ["Si", 0.7107, 0.0423, 0.0093], ["Si", 0.5213, 0.7366, 0.9947], ["Si", 0.739, 0.5387, 0.9986], ["Si", 0.5878, 0.1174, 0.5983], ["Si", 0.1145, 0.6184, 0.6426], ["Si", 0.5305, 0.9232, 0.738], ["N", 0.1716, 0.9134, 0.7164], ["N", 0.3805, 0.309, 0.9768], ["Si", 0.6835, 0.5709, 0.9244], ["Si", 0.5119, 0.6477, 0.48], ["Si", 0.5355, 0.3446, 0.6467], ["N", 0.812, 0.8382, 0.459], ["N", 0.0444, 0.3414, 0.6516], ["N", 0.4365, 0.8267, 0.9598], ["N", 0.627, 0.9748, 0.6206], ["N", 0.2065, 0.5289, 0.6731], ["Si", 0.3437, 0.1396, 0.6403], ["Si", 0.0875, 0.7862, 0.7359], ["N", 0.0998, 0.0085, 0.6424], ["Si", 0.7094, 0.0825, 0.7774], ["Si", 0.2652, 0.6401, 0.7886], ["Si", 0.6624, 0.1162, 0.9362], ["Si", 0.7624, 0.9517, 0.647], ["Si", 0.0308, 0.3199, 0.7079], ["N", 0.7974, 0.7616, 0.8061], ["N", 0.4819, 0.9787, 0.4765], ["Si", 0.0872, 0.7337, 0.8251], ["N", 0.2591, 0.1111, 0.535], ["N", 0.7473, 0.4695, 0.5334], ["Si", 0.7314, 0.3693, 0.7276], ["N", 0.5815, 0.6899, 0.5278], ["N", 0.6663, 0.0781, 0.8258], ["N", 0.7151, 0.6634, 0.8833], ["Si", 0.8779, 0.8407, 0.7673], ["N", 0.8406, 0.2456, 0.5064], ["N", 0.9137, 0.1194, 0.5899], ["Si", 0.6385, 0.7581, 0.7962], ["Si", 0.1678, 0.5806, 0.9359], ["N", 0.1629, 0.5141, 0.5976], ["Si", 0.5979, 0.0562, 0.5059], ["N", 0.2105, 0.9063, 0.4923], ["N", 0.5681, 0.4615, 0.9102], ["Si", 0.0631, 0.8075, 0.9105], ["N", 0.7927, 0.9067, 0.8823], ["N", 0.009, 0.4763, 0.5197], ["N", 0.9358, 0.7881, 0.7153], ["N", 0.4607, 0.892, 0.6879], ["Si", 0.45, 0.9653, 0.9319], ["Si", 0.651, 0.9681, 0.861], ["Si", 0.1978, 0.9109, 0.6147], ["N", 0.1243, 0.1255, 0.9827], ["N", 0.2506, 0.3787, 0.5313], ["Si", 0.6667, 0.1585, 0.7024], ["N", 0.9512, 0.8229, 0.9495], ["Si", 0.8571, 0.9442, 0.9297], ["N", 0.5938, 0.0671, 0.7372], ["N", 0.2678, 0.2607, 0.6153], ["N", 0.7173, 0.8081, 0.6679], ["Si", 0.7191, 0.3871, 0.5812], ["N", 0.3243, 0.477, 0.8708], ["Si", 0.5661, 0.6952, 0.8618], ["Si", 0.8916, 0.2254, 0.9046], ["Si", 0.418, 0.5243, 0.9093], ["N", 0.8584, 0.3837, 0.6084], ["Si", 0.375, 0.0137, 0.5595], ["N", 0.3939, 0.8583, 0.5457], ["N", 0.9974, 0.032, 0.4828], ["N", 0.3915, 0.7407, 0.465], ["Si", 0.1286, 0.2043, 0.8513], ["N", 0.3096, 0.5293, 0.951], ["Si", 0.8267, 0.7661, 0.8599], ["N", 0.7882, 0.0791, 0.6776], ["N", 0.9599, 0.3138, 0.9505], ["Si", 0.8703, 0.4018, 0.5053], ["N", 0.0826, 0.4881, 0.902], ["Si", 0.713, 0.6126, 0.511], ["N", 0.9838, 0.2376, 0.8621], ["Si", 0.3486, 0.7754, 0.916], ["N", 0.7716, 0.2113, 0.7447], ["Si", 0.3699, 0.3405, 0.8491], ["Si", 0.9712, 0.2665, 0.6081], ["N", 0.5152, 0.3665, 0.8287], ["N", 0.153, 0.6852, 0.5334], ["N", 0.049, 0.5867, 0.972], ["N", 0.636, 0.145, 0.4598], ["N", 0.9838, 0.6336, 0.459], ["N", 0.6076, 0.1528, 0.986], ["Si", 0.4802, 0.5558, 0.6145], ["N", 0.6244, 0.8143, 0.7497], ["N", 0.9887, 0.7495, 0.8674], ["N", 0.2151, 0.3209, 0.8335], ["N", 0.1838, 0.6625, 0.7412], ["Si", 0.1311, 0.0546, 0.6922], ["Si", 0.1714, 0.4677, 0.856], ["N", 0.386, 0.6056, 0.5713], ["N", 0.1649, 0.1354, 0.4472], ["N", 0.1953, 0.7452, 0.6199], ["Si", 0.3272, 0.9534, 0.7103], ["N", 0.2181, 0.5504, 0.465], ["N", 0.4941, 0.1926, 0.6334], ["Si", 0.2802, 0.9332, 0.7997], ["N", 0.4351, 0.2518, 0.8911], ["Si", 0.5687, 0.839, 0.6508], ["Si", 0.48, 0.7361, 0.566], ["Si", 0.0858, 0.0842, 0.9322], ["Si", 0.2484, 0.4137, 0.6379], ["N", 0.0734, 0.2809, 0.5678], ["N", 0.7444, 0.9948, 0.9604], ["N", 0.7527, 0.018, 0.5229], ["N", 0.9319, 0.0869, 0.9276], ["N", 0.0274, 0.8174, 0.7849], ["N", 0.9543, 0.6161, 0.6496], ["N", 0.642, 0.4562, 0.7556], ["Si", 0.9662, 0.4717, 0.9418], ["N", 0.6926, 0.2251, 0.5767], ["Si", 0.3685, 0.8725, 0.4918], ["N", 0.6354, 0.3059, 0.6861], ["Si", 0.24, 0.0059, 0.8799], ["Si", 0.2271, 0.2433, 0.5626], ["N", 0.6508, 0.6381, 0.455], ["N", 0.2064, 0.1598, 0.9023], ["Si", 0.8074, 0.1496, 0.549], ["N", 0.8422, 0.9953, 0.7612], ["Si", 0.5271, 0.4881, 0.7885], ["N", 0.4076, 0.4438, 0.6452], ["Si", 0.3163, 0.4381, 0.4868], ["N", 0.5705, 0.0258, 0.9059], ["N", 0.3828, 0.9482, 0.761], ["N", 0.3586, 0.9139, 0.8908], ["Si", 0.8723, 0.7612, 0.6662], ["Si", 0.1615, 0.0579, 0.4947], ["N", 0.8774, 0.3983, 0.7038], ["N", 0.5138, 0.084, 0.5513], ["N", 0.5601, 0.626, 0.8136], ["Si", 0.093, 0.5885, 0.494], ["N", 0.9508, 0.8217, 0.5202], ["N", 0.3616, 0.5289, 0.7675], ["N", 0.6301, 0.6345, 0.9733], ["N", 0.72, 0.2368, 0.904], ["Si", 0.1044, 0.8353, 0.5289], ["N", 0.3494, 0.3342, 0.4468], ["N", 0.4631, 0.4987, 0.4796], ["Si", 0.9171, 0.4528, 0.6545], ["Si", 0.1111, 0.4243, 0.5546], ["N", 0.1194, 0.951, 0.9072], ["N", 0.2141, 0.0481, 0.829], ["N", 0.2867, 0.0976, 0.6887], ["N", 0.5806, 0.8385, 0.8413], ["N", 0.2472, 0.7873, 0.8151], ["N", 0.1405, 0.3826, 0.7357], ["N", 0.4494, 0.6724, 0.8963], ["N", 0.1028, 0.9265, 0.5717], ["N", 0.1446, 0.5854, 0.8218], ["Si", 0.9887, 0.9853, 0.6053], ["Si", 0.2215, 0.51, 0.7279], ["Si", 0.8709, 0.9414, 0.4958], ["N", 0.3318, 0.0027, 0.6108], ["Si", 0.5816, 0.3227, 0.8806], ["Si", 0.8807, 0.7196, 0.488], ["N", 0.1976, 0.7263, 0.9194], ["N", 0.8499, 0.4025, 0.4514], ["N", 0.8115, 0.511, 0.9489], ["N", 0.0231, 0.1541, 0.7133], ["Si", 0.878, 0.1013, 0.7236], ["N", 0.892, 0.8815, 0.6272], ["Si", 0.3452, 0.2109, 0.933], ["N", 0.6031, 0.45, 0.6098], ["N", 0.5223, 0.7187, 0.6182], ["N", 0.3605, 0.0694, 0.9584], ["Si", 0.2375, 0.6475, 0.5773]]}, "definitions": "The barrier for holes is the channel's valence edge less the insulator's, and that for electrons is the insulator's conduction edge less the channel's. By our own rule, the glass's valence edge passes over one filled level for every 20 anions, which in oxides usually puts it 0.2 to 0.7 eV under the highest, and with nitrogen can put it further. Its conduction edge passes over up to as many empty levels that are spread over fewer than ten atoms.", "notes_on_the_results": {"why_null": "Most of this design's stacks have no gap, so charge can cross their interfaces and pin the line-up. The mean barriers are left null, as are those of each stack with no gap."}, "run_times": ["r²SCAN and HSE06 on the channel's crystal in our DFT code (8 atoms): 26 s on 16 vCPUs (Intel Xeon).", "melt, quench and vibrations of the glass with PET-MAD, 6 runs (133 atoms): 1,193 to 2,616 s each on 4 vCPUs (AMD EPYC, Intel Xeon).", "r²SCAN relaxation of the glass in our DFT code, 4 runs (133 atoms): 79 to 290 s each on 16 vCPUs (AMD EPYC, Intel Xeon).", "levels of the glass in our DFT code, once with HSE06 and twice with dielectric-dependent PBE0, 4 runs (133 atoms): 159 to 554 s each on 16 vCPUs (AMD EPYC).", "r²SCAN relaxation of the glass in our DFT code, with no result, 2 runs: 426 to 489 s each on 16 vCPUs (AMD EPYC, Intel Xeon).", "melt and quench of the insulator on the channel with PET-MAD, 10 runs (255 atoms): 858 to 1,888 s each on 16 vCPUs (AMD EPYC, Intel Xeon).", "r²SCAN relaxation of the stack in our DFT code, 10 runs (255 atoms): 91 to 230 s each on 16 vCPUs (AMD EPYC, Intel Xeon)."]}